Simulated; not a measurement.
{"formula": "ZrFeAl2", "space_group": "P2_1/m", "property": "magnetic ground state among collinear orders", "method": {"name": "r²SCAN", "program": "dft", "known_error": "On metals of V to Ni other than oxides and halides in our tests, it told rightly whether a magnet has a net moment or is an antiferromagnet in 82 of 96, made strong magnets' net moments 14% too large on average, and gave moments to 13 of 22 that have no magnetic order. Its competing phases and elements may have used any of our builds. Put on one zero, their energies agreed within 0.13 meV per atom in nine of ten, but about one magnetic run in fifty ended in another state."}, "notes": ["The moments are spins alone, and a site's is that within a sphere whose radius is about 0.4 of its atom's shortest bond.", "r²SCAN puts the magnetic metals Cr, Fe and Co too low in energy beside many of their compounds, so one that has been made can seem unstable, most of all where that element is among its competing phases.", "Plain r²SCAN's moments in the antiferromagnetic metals that we tested were about right where the measured ones are large, but 1 to 2 μB too high where those are about 2 μB or less. Plain r²SCAN also gives moments, small or large, to many metals that have no magnetic order."], "caution": "Some of these results are doubtful; see the notes after them.", "values": {"magnetic_order": "antiferromagnetic", "kind_of_order_is_decided_in_this_method": true, "net_moment_μB_per_formula_unit": 0.0, "site_moments_μB": {"Zr": [0.07, -0.07], "Fe": [2.26, -2.26]}, "list_of_orders": [{"order": "the ground state's order (spins opposed in none of the Fe–Fe pairs at 3.73 Å, all at 4.18 Å, none at 5.04 Å and none at 5.18 Å)", "energy_meV_per_magnetic_atom": -66}, {"order": "spins opposed in none of the Fe–Fe pairs at 3.73 Å, all at 4.18 Å, all at 5.04 Å and all at 5.18 Å", "energy_meV_per_magnetic_atom": -46}, {"order": "spins opposed in none of the Fe–Fe pairs at 3.73 Å, half at 4.18 Å, none at 5.04 Å and none at 5.18 Å", "energy_meV_per_magnetic_atom": -30}, {"order": "parallel spins", "energy_meV_per_magnetic_atom": 0}, {"order": "spins opposed in all of the Fe–Fe pairs at 3.73 Å, half at 4.18 Å, all at 5.04 Å and none at 5.18 Å", "energy_meV_per_magnetic_atom": 120}]}, "structure": {"cell": {"a": 4.155, "b": 6.445, "c": 5.201, "beta": 111.16}, "sites": [["Zr", "2e", 0.0623, 0.25, 0.1476], ["Fe", "2e", 0.8323, 0.25, 0.5884], ["Al", "4f", 0.3862, 0.051, 0.7247]], "relaxed_in": "r²SCAN", "starting_structure": "a calculated one from the Alexandria database"}, "ground_state": {"method": "r²SCAN", "program": "dft", "energy_above_hull_meV_per_atom": 86}, "notes_on_the_results": {"notes": ["By their coarse meshes of k-points, the list's energies can be several meV off.", "Spins are parallel out to 3.75 Å, and opposed in all of the Fe–Fe pairs at 4.13 Å and in all at 4.16 Å. The spins form alternating (102) layers, 1.8 Å apart.", "This is the lowest state found from 19 collinear starts. The list's distances and energies, per Fe, are from rougher runs with fewer k-points, on the structure relaxed from parallel spins. With the two compared states relaxed and with the full k-points, this state lies 80 meV per Fe below parallel spins. The list leaves out further states, from +26 up."]}}